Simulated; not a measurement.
{"formula": "Cu2Al2Te3S", "space_group": "C2", "property": "point defect", "of": {"defect": "F on Te's site", "site": ["Te", "2a", 0, 0.7277, 0]}, "method": {"name": "r²SCAN+rVV10 supercell at one k-point, searched from several starting structures in PBEsol, corrected for its size, and set against HSE06's band edges", "program": "VASP 6.6.1, with our DFT code for the band edges and the permittivity, and pydefect 0.10.1 for the correction", "known_error": "Twenty donors' levels were 0.15 eV from measured ones on average, but the seven deeper than 0.1 eV were 0.4 off and the worst 1.4; formation energies were 0.5 eV off for Schottky and Frenkel pairs, nearly all in halides, and a like calculation of neutral oxygen vacancies was 0.8 eV off."}, "notes": ["Charges from +1 to −1 were calculated, in a supercell of 48 atoms whose images lie 10.9 Å apart. There, at one mean-value k-point, away from Γ, VASP relaxed twelve defect structures with PBEsol, and then, with r²SCAN+rVV10, the best at each charge that the defect held. A relaxation stops, often at its first step in the second functional, once it is predicted to gain under 4 meV more in the first or 8 meV in the second, and that gain is counted. One that runs out of steps may have up to 50 meV left. The size correction (after Kumagai and Oba) uses a static permittivity of 9.6 to 10.1 by axis. Of two sites it is on the one that is lowest at a charge of +1, by 0.18 eV in PBEsol. Its other charges were started only there, and on another site its levels may differ.", "F₂ is taken as no richer than at 1000 K and 1 bar, and all else is at 0 K.", "Only the nearest neighbours are listed, so longer bonds may be left out.", "The remaining notes are on the crystal's structure and ground state.", "r²SCAN+rVV10 puts Cu's and Ag's filled d levels too high, so such a compound's gap is typically 0.6 to 1.1 eV too narrow, and can close."], "caution": "Some of these results are doubtful; see the notes after them.", "values": {"host_band_gap_eV": 2.06, "stable_charges": [1, -1], "transition_levels": [{"charges": "+1/-1", "above_valence_band_eV": 1.21, "below_conduction_band_eV": 0.85}], "formation_energy_with_fermi_level_at_valence_band_top_eV": {"+1": 1.5, "0": 2.89, "-1": 3.92}, "formation_energy_with_fermi_level_in_mid_gap_eV": 2.53, "growth_for_these_energies": {"favours_the_defect": "most", "chemical_potentials_from_elements_at_0_K_eV": {"F": -4.81, "Te": -0.19}, "in_equilibrium_with": ["the phases into which the crystal would decompose, in its place", "elemental Cu", "solid Cu₇Te₄ from OQMD", "solid CuAlTe₂ from the Materials Project", "solid AlF₃ from the Materials Project"]}}, "structure": {"cell": {"a": 12.879, "b": 5.823, "c": 5.836, "beta": 116.21}, "sites": [["Cu", "4c", 0.1137, 0, 0.8369], ["Al", "4c", 0.1178, 0.4522, 0.387], ["Te", "2a", 0, 0.7277, 0], ["Te", "4c", 0.2496, 0.7212, 0.7611], ["S", "2b", 0, 0.229, 0.5]], "relaxed_in": "r²SCAN+rVV10", "starting_structure": "a calculated one from the Open Quantum Materials Database"}, "ground_state": {"method": "r²SCAN+rVV10", "program": "our DFT code", "energy_above_hull_meV_per_atom": 33, "magnetic_order": "none"}, "notes_on_the_results": {"notes": ["Aligned by the mean electrostatic potential, HSE06's valence-band top lies 0.55 eV below r²SCAN+rVV10's, and its conduction-band bottom 0.09 eV above r²SCAN+rVV10's, whose gap is 1.43 eV with the supercell's settings. These values leave out spin–orbit coupling, which narrows the ground state's gap by 0.07 eV. Unless it is said below, a deep level stays put while those edges move, so its depth changes by that edge's shift.", "The level (+1/−1) takes more than one electron at once (negative U), and there the charge 0 lies 0.18 eV higher.", "At a charge of +1, it has 2 Al at 1.88 Å, where Te had 2 Cu at 2.61 Å and 2 Al at 2.64 Å (of which 2 Cu are now 4.07 Å away), and lies 1.2 Å off the site. At a charge of −1, it has 2 Al at 1.69 to 2.82 Å, where Te had 2 Cu at 2.61 Å and 2 Al at 2.64 Å (of which 2 Cu are now 3.28 to 3.41 Å away), and lies 1.1 Å off the site, and one Cu atom has moved 1.3 Å off its site.", "These energies put the crystal 33 meV per atom above its competing phases of other formulas, so it is taken as level with them, which narrows the chemical potentials' range or fixes them.", "The following capture's numbers are only for information, and aren't settled, since its level may in truth be shallow. At a charge of 0 the defect can capture an electron from the conduction-band bottom, which frees 1.03 eV. The atoms then move, by 6.8 amu^½ Å in mass-weighted distance, and give 0.41 eV to phonons, so the emission peaks at 0.62 eV. By the forces that set off that motion, the phonons' mean energy is 25 meV, and so the Huang–Rhys factor is 17. That makes the band 0.24 eV wide at half its height in the cold, and 0.36 eV at 300 K. The two states' parabolas cross 0.23 eV up, which is the classical barrier to capture without light. Any error in HSE06's gap passes into these energies. This capture is at the level (0/−1), 1.03 eV above the valence-band top and 1.03 eV below the conduction-band bottom. That isn't among the levels above, since the state at a charge of 0 misses being stable by 0.18 eV where it comes nearest. In that state, with one unpaired electron and 55% of the atoms' spin on one Cu, one Te and one Al, it has 2 Al at 1.78 to 2.01 Å, where Te had 2 Cu at 2.61 Å and 2 Al at 2.64 Å (of which 2 Cu are now 3.31 to 3.96 Å away), and lies 1.2 Å off the site, and one Cu atom has moved 1.6 Å off its site."]}, "run_times": {"this_property": ["Our DFT code, r²SCAN single point, 2 runs (8 atoms): 8 s (48 k-points) and 55 s (200 k-points) on 4 vCPUs.", "Our DFT code, r²SCAN single point with band energies, 3 runs (8 atoms): from 7 s (48 k-points, bands at 20 k-points) to 31 s (48 k-points, bands at 106 k-points) on 4 vCPUs, summing to 51 s.", "Our DFT code, HSE06 single point with band energies (8 atoms, 75 k-points, bands at 3 k-points): 91 s on 16 vCPUs (AMD EPYC).", "Our DFT code, r²SCAN DFPT Γ-point phonons, permittivity and Born charges with their ground state (8 atoms, 128 k-points, further k-points of its own for the field's response): 1.9 min on 16 vCPUs (AMD EPYC).", "pydefect, finite-size charge corrections, 16 runs: 2 to 4 s each on 4 vCPUs (AMD EPYC), summing to 37 s.", "Its runs, timed or not, include those on the perfect crystal, and any on an element, but not those behind its hull of competing phases."]}}